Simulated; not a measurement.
{"formula": "Na3IrCl6", "space_group": "P2_1/c", "property": "Mössbauer parameters", "of": {"nucleus": "193Ir"}, "method": {"name": "r²SCAN", "program": "dft", "known_error": "These runs use's own PAW data, which differ from the ground state's."}, "notes": ["Spin–orbit coupling is left out, which can move the gradients at and beside Ir. In our tests it moved some heavy elements' by next to nothing, and Bi's in Bi₂Se₃ by over half.", "The remaining notes are on the crystal's structure and ground state.", "In our tests on compounds of Rh, Ir, Pd, Pt or Au with oxygen or a halogen, the gap in r²SCAN was typically 30 to 50% narrower than HSE06's, which may itself be too wide.", "With spin–orbit coupling a gap in r²SCAN is usually too narrow, so it needn't be nearer the real one than the gap without."], "values": {"sites": {"Ir": {"isomer_shift_mm_per_s": -2.11, "quadrupole_splitting_mm_per_s": -0.2, "Vzz_1e21_V_per_m2": -1.21, "asymmetry": 0.63, "Vzz_axis": "towards a neighbouring Cl"}}}, "structure": {"cell": {"a": 6.589, "b": 6.997, "c": 11.669, "beta": 124.19}, "sites": [["Na", "2a", 0, 0, 0], ["Na", "4e", 0.2162, 0.0873, 0.7479], ["Ir", "2d", 0.5, 0, 0.5], ["Cl", "4e", 0.1452, 0.1734, 0.4379], ["Cl", "4e", 0.2708, 0.7131, 0.4314], ["Cl", "4e", 0.4047, 0.0455, 0.2737]], "relaxed_in": "r²SCAN", "starting_structure": "a calculated one from the Alexandria database"}, "ground_state": {"method": "r²SCAN", "program": "dft", "energy_above_hull_meV_per_atom": 26, "magnetic_order": "none"}, "notes_on_the_results": {"notes": ["The parameters are for atoms at rest. Velocities are for the γ ray of 73 keV. The splitting has the sign of eQVzz, for the ground level's tabulated quadrupole moment Q of +751 mb (Stone, IAEA, INDC(NDS)-0833, 2021).", "By Löwdin's projections in the DFT code, Ir's d orbitals hold 7.64 electrons, and dxy + dx²−y² − (dxz + dyz)/2 − dz² is 0.00, with z along the axis of Vzz. These counts move charge from anions to cations, so they compare only between sites with like neighbours, and to about 0.03 electron. A positive imbalance makes Vzz more positive, but uneven p orbitals, which aren't counted, often outweigh it.", "The isomer shift is against Ir metal, from the density at the nucleus by a straight line that is fitted to the measured shifts of 7 sites. So few sites make the known error itself unsure, and five of them are complex ions, which we calculated in salts of our own choice."]}, "run_times": {"this_property": ["r²SCAN single point with electric field gradients (20 atoms, 96 k-points): 84 s on 4 vCPUs (Intel Xeon).", "r²SCAN single point (20 atoms, 96 k-points): 25 s on 16 vCPUs (Intel Xeon).", "Together these used 12 vCPU-minutes."]}}